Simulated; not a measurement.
{"series": "Knocking In off bare In₀.₅Ga₀.₅As(110), from atom 51", "what_changes": "the kick's angle from the normal, at one azimuth", "about": "These values are gathered from the members' own records, and the series may have further members that aren't given here. A pair of members is compared in the methods that have both. The methods disagree on it if two put it in opposite orders, each by more than any stated margin, and it's otherwise too close to tell if one is within that margin. Signs are counted likewise. A percentage is null where the mean size is within the margin. Agreement between methods doesn't show that they're right.", "quantities": [{"quantity": "the least kick that takes it off, in eV", "methods_and_checks": ["Molecular dynamics in r²SCAN in VASP, on few k-points, with each threshold found to within 3%. Where surfaces are compared, each has one site, chosen for its few bonds to the host, and beside a foreign atom if any is. It needn't be the easiest site. A group's atoms all get the same velocity, and the threshold for a recoil of just one of them could be quite different. A sample was searched again in other functionals. Three thresholds in r²SCAN were checked against electron-beam damage. A threshold's largest part is the energy to free an atom, which was checked by 24 elements' cohesive energies, without zero-point or spin–orbit terms. In r²SCAN those are a mean of 0.36 eV (6%) off, and the differences between elements 0.51 eV (25%), of which 94% have the right sign. The three thresholds meet the marks that were set beforehand, and those differences miss theirs, of 20%. Neither check has a surface of this sort, so it's unchecked."], "members": [{"member": "0°", "r²SCAN": 5.84}, {"member": "25°", "note": "After a weaker kick it comes back while moving fast sideways, and might then bounce off.", "r²SCAN": 6.14}, {"member": "50°", "note": "After a weaker kick it comes back while moving fast sideways, and might then bounce off. Its own record lists doubts.", "r²SCAN": 9.45}]}, {"quantity": "the frozen removal energy, in eV", "methods_and_checks": ["In VASP, on few k-points. The energy to take the kicked atoms far away with every atom frozen, theirs and the slab's, as single points on the r²SCAN structure. The slab and the free atoms are each neutral, and each the lowest that a few starting spins led to. The other methods start from r²SCAN's electronic states, and only rVV10 has long-range dispersion. Nothing relaxes, so it's more than a desorption energy. It can't be measured."], "members": [{"member": "0°", "r²SCAN": 5.33, "r²SCAN+rVV10": 5.56, "PBEsol": 5.65, "RPBE": 4.43, "HSE06": 5.3}, {"member": "25°", "r²SCAN": 5.33, "r²SCAN+rVV10": 5.56, "PBEsol": 5.65, "RPBE": 4.43, "HSE06": 5.3}, {"member": "50°", "note": "Its own record lists doubts.", "r²SCAN": 5.33, "r²SCAN+rVV10": 5.56, "PBEsol": 5.65, "RPBE": 4.43, "HSE06": 5.3}], "agreement": {"margin": 0.1, "all methods": {"on_each_member's_sign": {"agree": 3, "disagree": 0}, "on_each_pair's_order": {"agree": 0, "disagree": 0, "too_close_to_tell": 3}}, "r²SCAN+rVV10 against r²SCAN": {"on_each_member's_sign": {"agree": 3, "disagree": 0}, "on_each_pair's_order": {"agree": 0, "disagree": 0, "too_close_to_tell": 3}, "mean_difference": 0.23, "mean_absolute_difference_as_percent_of_the_mean_size": 4.3, "mean_absolute_difference_in_changes_between_members_as_percent_of_their_mean_size": null}, "PBEsol against r²SCAN": {"on_each_member's_sign": {"agree": 3, "disagree": 0}, "on_each_pair's_order": {"agree": 0, "disagree": 0, "too_close_to_tell": 3}, "mean_difference": 0.32, "mean_absolute_difference_as_percent_of_the_mean_size": 6.0, "mean_absolute_difference_in_changes_between_members_as_percent_of_their_mean_size": null}, "RPBE against r²SCAN": {"on_each_member's_sign": {"agree": 3, "disagree": 0}, "on_each_pair's_order": {"agree": 0, "disagree": 0, "too_close_to_tell": 3}, "mean_difference": -0.9, "mean_absolute_difference_as_percent_of_the_mean_size": 16.9, "mean_absolute_difference_in_changes_between_members_as_percent_of_their_mean_size": null}, "HSE06 against r²SCAN": {"on_each_member's_sign": {"agree": 3, "disagree": 0}, "on_each_pair's_order": {"agree": 0, "disagree": 0, "too_close_to_tell": 3}, "mean_difference": -0.03, "mean_absolute_difference_as_percent_of_the_mean_size": 0.6, "mean_absolute_difference_in_changes_between_members_as_percent_of_their_mean_size": null}}}]}